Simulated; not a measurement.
{"formula": "AgZn8Ga2", "space_group": "C2/m", "property": "plasma frequency and Fermi velocity", "method": {"name": "r²SCAN", "program": "The DFT code and BoltzTraP2 26.3.1", "known_error": "In our tests on 28 metals, its plasma frequencies missed the measured ones by 13% in the median and were mostly too high, most of all in the magnets Fe and FeSn, at 1.7 and 2.6 times the measured."}, "notes": ["BoltzTraP2 interpolated the bands from 2577 irreducible k-points. The sums over the Fermi surface are at 300 K, without spin–orbit coupling. The plasma frequency is Drude's, unscreened. All electrons are taken to have one mean free path λ, which isn't calculated. Correlations that make electrons heavier are left out."], "values": {"plasma_frequency_eV": 7.62, "rms_fermi_velocity_1e5_m_per_s": 11.6, "resistivity_times_mean_free_path_1e-16_ohm_m2": 10.7, "lowest_plasma_frequency_eV": 5.65, "highest_plasma_frequency_eV": 8.72, "resistivity_times_mean_free_path_along_best_axis_1e-16_ohm_m2": 8.5, "resistivity_times_mean_free_path_along_worst_axis_1e-16_ohm_m2": 17.1}, "structure": {"cell": {"a": 13.314, "b": 3.812, "c": 6.723, "beta": 98.87}, "sites": [["Ag", "2a", 0, 0, 0], ["Zn", "4i", 0.0854, 0, 0.4323], ["Zn", "4i", 0.1838, 0, 0.9027], ["Zn", "4i", 0.3666, 0, 0.8355], ["Zn", "4i", 0.4535, 0, 0.2873], ["Ga", "4i", 0.269, 0, 0.3582]], "relaxed_in": "r²SCAN", "starting_structure": "a calculated one from the Alexandria database"}, "ground_state": {"method": "r²SCAN", "program": "dft", "energy_above_hull_meV_per_atom": 63, "magnetic_order": "none"}, "notes_on_the_results": {"notes": ["The plasma frequency is 8.72 eV along b, 8.13 normal to the ab plane and 5.65 along a, with a root mean square of 7.62. On their own k-mesh, these sums have 0.25 states per eV and atom at the Fermi level.", "The resistivity times λ is 8.50 × 10⁻¹⁶ Ω m² along b, 9.52 normal to the ab plane and 17.1 along a, with a harmonic mean of 10.7."]}, "run_times": {"this_property": ["r²SCAN single point with band energies, 8 runs (11 atoms, 270 k-points): from 12 s (bands at 121 k-points) to 29 s (bands at 1,288 k-points) on 16 vCPUs (AMD EPYC), summing to 2.9 min.", "BoltzTraP2, band interpolation and Boltzmann transport, 4 runs (11 atoms, 7 bands): from 14 s (338 irreducible k-points) to 49 s (2,577 irreducible k-points) on 4 vCPUs (AMD EPYC), summing to 95 s.", "Together these used 52 vCPU-minutes."]}}